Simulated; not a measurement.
{"material": "amorphous Ge₄₀As₁₇Se₄₃", "nominal_atomic_percent": {"As": 17.0, "Ge": 40.0, "Se": 43.0}, "how_its_cells_were_made": "A learned potential (a NEP) cooled 6 melts of about 100 atoms (starting temperature 1200 K) at 0.7 K/ps, under 0.3 GPa, and another, PET-MAD, annealed them. VASP, in r²SCAN+rVV10 without spin, then relaxed each glass's atoms and volume at 0 K. The melts were cooled under a load, which was chosen to bring six trial glasses near their measured densities. So fast a quench leaves more disorder than a real glass has, and the composition may really crystallise or unmix.", "cell": "Number 4 of 6. One cell's values scatter about the glass's.", "atoms_in_the_cell": {"As": 18, "Ge": 41, "Se": 44}, "structure": {"method": "A learned potential's quench, last relaxed in r²SCAN+rVV10 by our DFT code.", "cubic_cell_side_angstrom": 13.932, "positions_angstrom": {"As": [[1.63, 3.95, 12.68], [7.59, 6.0, 9.82], [3.47, 1.22, 0.84], [7.92, 10.27, 0.48], [9.37, 9.04, 5.97], [8.59, 5.54, 7.55], [7.35, 8.85, 7.31], [4.97, 12.55, 12.89], [2.33, 0.07, 10.92], [8.56, 2.05, 9.37], [8.6, 9.96, 3.81], [13.83, 5.42, 9.43], [5.1, 3.45, 11.53], [4.72, 12.28, 1.42], [7.59, 7.83, 0.39], [5.56, 9.94, 1.63], [10.85, 2.94, 9.42], [10.85, 4.27, 11.53]], "Ge": [[0.17, 8.97, 5.16], [3.23, 10.51, 6.45], [4.54, 1.0, 7.55], [2.2, 2.53, 2.52], [13.22, 9.42, 1.24], [2.97, 9.07, 1.89], [8.43, 7.69, 2.8], [0.84, 7.19, 11.09], [13.18, 3.46, 13.49], [1.76, 4.02, 10.24], [5.92, 8.0, 5.47], [2.3, 8.03, 7.11], [6.47, 10.67, 12.47], [6.23, 11.1, 7.37], [4.85, 7.79, 9.92], [11.01, 1.14, 6.71], [7.85, 3.2, 7.37], [12.98, 13.12, 12.61], [12.01, 11.12, 13.77], [12.64, 1.26, 2.81], [4.92, 3.14, 1.24], [0.81, 6.0, 7.2], [10.65, 11.0, 6.93], [13.73, 12.1, 7.14], [9.71, 6.41, 10.98], [6.16, 9.98, 3.99], [7.01, 0.38, 5.38], [8.19, 13.01, 9.87], [3.35, 10.95, 11.64], [4.68, 11.75, 9.42], [10.5, 5.37, 0.83], [0.22, 7.07, 1.43], [6.79, 13.76, 1.82], [0.7, 2.35, 5.9], [10.14, 0.37, 0.42], [2.47, 1.84, 9.08], [1.96, 1.57, 12.87], [1.1, 5.95, 3.65], [7.45, 3.74, 10.74], [13.61, 12.01, 3.22], [11.41, 9.84, 10.6]], "Se": [[2.26, 7.44, 0.25], [6.62, 2.12, 2.55], [2.47, 8.48, 9.56], [12.28, 9.87, 3.48], [5.59, 4.71, 13.52], [12.76, 5.98, 13.67], [10.71, 7.92, 9.41], [2.7, 12.24, 8.1], [0.31, 1.39, 8.0], [8.87, 3.58, 12.67], [11.07, 0.55, 12.17], [0.07, 13.29, 10.49], [7.91, 13.84, 13.64], [5.62, 0.09, 9.73], [1.22, 10.9, 1.41], [3.63, 4.39, 2.82], [10.53, 2.19, 1.86], [4.78, 8.9, 12.29], [5.53, 3.29, 7.35], [8.3, 13.19, 3.56], [4.39, 6.75, 6.84], [13.56, 9.43, 11.44], [10.1, 10.65, 12.44], [2.12, 4.23, 6.16], [10.96, 12.4, 1.61], [0.36, 0.32, 0.28], [12.36, 2.61, 5.11], [13.16, 6.46, 5.37], [6.91, 6.3, 4.08], [12.75, 9.73, 7.23], [8.94, 2.15, 5.48], [9.76, 7.37, 13.27], [10.83, 4.8, 7.84], [1.34, 11.63, 5.17], [5.23, 11.87, 5.16], [11.56, 12.82, 5.51], [10.83, 11.79, 9.22], [4.04, 5.19, 10.19], [1.96, 1.01, 4.35], [8.09, 12.68, 7.25], [7.54, 10.58, 10.36], [10.62, 6.81, 2.85], [13.92, 3.39, 2.1], [2.65, 7.91, 4.01]]}}, "density": {"method": "The volume that VASP's r²SCAN+rVV10 gave after the learned potential's quench.", "known_error": "It was about 4% under the measured density in 32 chalcogenide glasses and films.", "g_per_cm3": 4.79}, "thermal_conductivity": {"method": "Calculated by the harmonic theory of Allen and Feldman, in r²SCAN+rVV10 without spin, by our plane-wave PAW DFT code. That relaxed the cell's atoms again at its volume, to 0.003 eV/Å, and found its force constants by perturbation theory, at 300 eV and Γ. They were interpolated to 4×4×4 wavevectors, with the long-ranged forces of the Born charges. A mode's diffusivity sums its couplings to the others by the heat flux, and we gave that sum's delta function a Gaussian's standard deviation of 0.42 meV, which is four spacings of the lower half of the modes. The modes have Bose–Einstein statistics, and the structure is frozen at every temperature. Anharmonicity, the long free paths of sound waves, any electrons' heat and a film's interfaces are left out.", "known_error": "It usually reads low, and it failed its check on changes. For about 35 chalcogenide glasses and films at room temperature, it gave a median of about 0.75 of the measured value, and 0.6 to 1.15 for eight in ten. Most bulk selenides read about 0.7, as did Ge₂Sb₂Te₅, the best-measured film, while one laboratory's films and two Te-rich glasses mostly read high. It followed the changes among bulk Ge–Ga–Se glasses, but among like tellurides it did worse than assuming none. Other temperatures are unchecked, and many such glasses soften or crystallise below 600 K.", "at_300_k_w_per_m_k": 0.198, "along_x_y_and_z_at_300_k_w_per_m_k": [0.192, 0.184, 0.219], "by_temperature_w_per_m_k": {"100 K": 0.175, "150 K": 0.188, "200 K": 0.194, "250 K": 0.197, "300 K": 0.198, "400 K": 0.2, "500 K": 0.201, "600 K": 0.201}}, "dielectric_response": {"method": "Perturbation theory in r²SCAN+rVV10 by our DFT code, on one shifted k-point, with the ions' part from the harmonic modes at Γ. One soft mode can dominate that part in a cell.", "known_error": "These weren't checked against measurements, and defect levels in a quenched cell's gap can inflate them. In 99 chalcogenide cells the electronic constant was a median 6% above that of a method in VASP, and the static one 9%. In this cell, the program warned that the k-points may be too few for this response.", "electronic_dielectric_constant": 11.7, "static_dielectric_constant": 20.1, "mean_born_charges_e": {"As": -0.25, "Ge": 2.25, "Se": -1.99}}, "run_times": ["r²SCAN+rVV10 relaxation, perturbation theory with a field and Allen–Feldman sums in our DFT code (103 atoms): 1,213 s on 16 vCPUs (AMD EPYC)."]}